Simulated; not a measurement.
{"formula": "Ni5PdS8", "space_group": "F-43m", "property": "orbital make-up of the electronic states", "method": {"name": "r²SCAN, with Löwdin's projections of the states", "program": "our DFT code", "known_error": "In our tests on 61 crystals, our DFT code and VASP agreed within 0.05 eV on a centre and 1 point on a share nine times in ten, but another choice of orbitals often changes a share by 10 to 60% of itself, and typically moves a centre by 0.1 eV, or by 0.3 for an early metal's d and 0.7 for a metal's p."}, "notes": ["Our DFT code projects the states on free atoms' orbitals, made orthogonal by Löwdin's method, and our own script averages over energy, so counts and shares are approximate.", "A shell's centre is the mean energy of the middle 80% of its filled states, over all its element's atoms, and its marks are the means around their 10% and 90% points. Its count includes its share of the bonds, so a formally empty shell has one too.", "Energies are from the Fermi level, and states are counted down to −12 eV, or −17 for S 3p. A shell may have gaps between its marks, so its centre is a mean and needn't be a level. Weight in a distant band can pull a mark far out, and the centre too.", "Densities of states are of both spins, and are converged to about 5%, except beside narrow peaks and in dips. Those at the Fermi level are averaged over about 0.1 eV, so beside a steep edge they take in its tail.", "The rest of the states lies in shells that aren't named, such as most elements' outer s, or in no orbital, as between the atoms. Most metals' empty p shells aren't projected on, so their neighbours' counts and shares take in part of that weight.", "The remaining notes are on the crystal's structure and ground state.", "Without a U, r²SCAN can turn an insulating sulfide or selenide with moments into a metal, as r²SCAN did GaV₄S₈ in our tests, though most such metals had no gap in HSE06 either."], "caution": "The crystal's structure or ground state is in some doubt; see the notes after the results.", "structure": {"cell": {"a": 9.534}, "sites": [["Ni", "4a", 0, 0, 0], ["Ni", "16e", 0.6249, 0.6249, 0.6249], ["Pd", "4c", 0.25, 0.25, 0.25], ["S", "16e", 0.3889, 0.3889, 0.3889], ["S", "16e", 0.8665, 0.8665, 0.8665]], "relaxed_in": "r²SCAN", "starting_structure": "a calculated one from the Alexandria database"}, "values": {"filled_shells": {"Ni 3d": {"electrons_per_atom": 8.5, "centre_eV": -2.88, "lower_mark_eV": -5.1, "upper_mark_eV": -1.3}, "Pd 4d": {"electrons_per_atom": 8.9, "centre_eV": -3.49, "lower_mark_eV": -6.0, "upper_mark_eV": -1.3}, "S 3p": {"electrons_per_atom": 4.5, "centre_eV": -4.49, "lower_mark_eV": -6.8, "upper_mark_eV": -1.3}}, "states_at_the_fermi_level_per_eV_per_atom": 0.41, "mean_states_per_eV_per_atom_in_ranges_from_the_fermi_level": {"−1.5 to 0 eV": 0.54, "−0.3 to 0 eV": 0.37, "0 to 0.3 eV": 0.55, "0 to 1.5 eV": 0.71}, "shares_at_the_fermi_level_percent": {"S 3p": 48, "Ni 3d": 39, "Pd 4d": 7, "the rest": 6}, "states_at_the_fermi_level_per_eV_per_atom_of_its_element": {"Ni 3d": 0.45, "Pd 4d": 0.39, "S 3p": 0.35}}, "ground_state": {"method": "r²SCAN", "program": "our DFT code", "energy_above_hull_meV_per_atom": 32, "magnetic_order": "ferrimagnetic"}, "notes_on_the_results": {"notes": ["Within 1.5 eV of the Fermi level the density of states, per eV and atom and averaged over about 0.1 eV, is highest (1.07) at the lower end of that range. Within 1.5 eV of the Fermi level it is lowest (0.35) at −0.25 eV.", "The remaining notes are on the crystal's structure and ground state.", "DFT often gives a metal weak moments that the real one lacks, so this one's may not be real."]}, "run_times": {"this_property": ["Our DFT code, r²SCAN single point with density of states (14 atoms, 7×7×7 k-mesh, 12×12×12 k-mesh for the density of states, spin-polarised): 55 s on 16 vCPUs (AMD EPYC)."]}}